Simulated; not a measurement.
{"formula": "CaCo2O4", "space_group": "Pnma", "property": "band gap", "method": {"name": "HSE06, without phonons or spin–orbit coupling, but for the values that name the coupling", "program": "dft", "known_error": "In our tests on eight compounds of Cr, Fe, Co or Ni without moments, HSE06's gap was always wider than the measured one, by 0.5 to 2.3 eV, about as much as it lay above plain r²SCAN's."}, "notes": ["If this gap lies between the filled and the empty d levels of Co, HSE06 may overstate it, since in pyrite it sets such levels over 1 eV farther apart than GW does (Zhang and Jiang, 2021, Front. Chem. 9, 747972).", "The remaining notes are on the crystal's structure and ground state.", "A real form can lie above another if it is made at high pressure or temperature. DFT can also misrank two forms, as r²SCAN puts rutile above anatase, and hcp Co above bcc."], "values": {"band_gap_eV": 3.55, "gap_type": "direct", "valence_top_at": "Γ", "conduction_bottom_at": "Γ", "least_direct_gap_eV": 3.55, "band_gap_with_spin_orbit_eV": 3.55}, "structure": {"cell": {"a": 8.787, "b": 2.898, "c": 10.268}, "sites": [["Ca", "4c", 0.2386, 0.25, 0.1638], ["Co", "4c", 0.0559, 0.25, 0.3884], ["Co", "4c", 0.0839, 0.25, 0.9024], ["O", "4c", 0.0809, 0.25, 0.5719], ["O", "4c", 0.3023, 0.25, 0.8454], ["O", "4c", 0.3861, 0.25, 0.5238], ["O", "4c", 0.4688, 0.25, 0.2878]], "relaxed_in": "r²SCAN+U (U = 2.3 eV on Co)", "starting_structure": "a calculated one from the Materials Project"}, "ground_state": {"method": "r²SCAN+U", "program": "dft", "energy_above_hull_meV_per_atom": 39, "band_gap_eV": 2.16, "magnetic_order": "none"}, "notes_on_the_results": {"notes": ["Spin–orbit coupling doesn't change the gap in r²SCAN on this structure, and so is taken not to change HSE06's.", "The remaining notes are on the crystal's structure and ground state.", "The crystal lies 39 meV per atom above another structure of this formula, one from the Materials Project in space group Pmmn."]}, "run_times": {"this_property": ["HSE06 single point with band energies (28 atoms, 48 k-points, bands at 2 k-points): 58 s on 16 vCPUs (Intel Xeon).", "r²SCAN single point (28 atoms, 40 k-points): 16 s on 4 vCPUs (AMD EPYC).", "r²SCAN single point (28 atoms, 162 k-points): 13 s on 16 vCPUs (AMD EPYC).", "r²SCAN single point with band energies (28 atoms, 40 k-points, bands at 79 k-points): 14 s on 16 vCPUs (Intel Xeon).", "r²SCAN single point with band energies (28 atoms, 40 k-points, bands at 15 k-points): 18 s on 4 vCPUs (AMD EPYC).", "r²SCAN+SOC single point with band energies (28 atoms, 40 k-points, with a search for the band edges over many further k-points): 28 s on 16 vCPUs (AMD EPYC).", "Together these used 32 vCPU-minutes.", "Of these, the runs added for a hybrid functional (methods run: HSE06) used 15 vCPU-minutes.", "Of these, the runs added for a study of the band edges with spin–orbit coupling (methods run: r²SCAN, r²SCAN+SOC) used 17 vCPU-minutes.", "A calculation may also rest on runs that weren't added for it."]}}